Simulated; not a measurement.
{"formula": "CaSiP2", "space_group": "P4_12_12", "property": "lattice thermal conductivity", "of": {"temperature_K": 300}, "method": {"name": "the phonons' Boltzmann equation with three-phonon, four-phonon and isotope scattering, and wave-like tunnelling between branches, on forces from r²SCAN", "program": "The DFT code, phono3py 4.13 and FourPhonon 1.3, with our own scripts for the force constants", "known_error": "In our test of r²SCAN near 300 K on 44 crystals that are bonded in three dimensions, it lay typically 13% above single crystals' measured values and 50% above polycrystals', and one in ten was off by a factor of 2."}, "notes": ["The crystal is taken as perfectly ordered, and any mixing of its elements on one kind of site, as in a solid solution, would usually lower the conductivity, and greatly if their masses differ widely.", "The conductivity is a mean over directions, for the perfect lattice as it is at 0 K, whether or not that survives to this temperature.", "The force constants were fitted to the forces in 36 randomly displaced supercells, with Born charges found by perturbation theory with r²SCAN.", "The strongest bonds set the cubic forces' share, which says little of a loosely held atom.", "The carriers' medians are weighted by the heat that each mode carries, and that of the free path needn't be the product of the other two. These medians follow whichever modes still carry the heat, so more scattering can raise them.", "Branches are counted from the lowest at each wavevector.", "The phonons' mesh has 75 wavevectors, and a listed mode's share of the heat is that of all its equivalent wavevectors together. The modes nearest Γ also stand for the longer waves that the mesh misses, so their shares, and those of the lowest frequencies, depend on the mesh.", "Tunnelling between branches is in the conductivity, and is left out of the shares of the heat and of the medians.", "An element's sites are numbered in the order in which the structure lists them.", "Wavevectors q are in the reciprocal axes of the conventional cell.", "The remaining notes are on the crystal's structure and ground state.", "The gap in r²SCAN is typically 20 to 30% too narrow, by our tests."], "values": {"conductivity_W_per_m_K": 2.0, "conductivity_by_axis_W_per_m_K": {"a": 2.0, "b": 2.0, "c": 1.9}, "isotopically_pure_conductivity_W_per_m_K": 2.0, "conductivity_in_100_nm_grains_W_per_m_K": 1.5, "conductivity_by_axis_within_one_100_nm_grain_W_per_m_K": {"a": 1.7, "b": 1.7, "c": 1.2}, "frequency_below_which_heat_is_carried_in_100_nm_grains_cm-1": {"50%": 68, "90%": 211}, "percent_of_heat_by_the_lowest_three_branches_in_100_nm_grains": 38, "lattice_thermal_diffusivity_mm2_per_s": 1.2, "isochoric_heat_capacity_MJ_per_m3_K": 1.68, "heat_carriers": {"median_free_path_nm": 29, "median_speed_km_per_s": 3.1, "median_lifetime_ps": 9.2, "percent_of_heat_capacity_that_carries_half_the_heat": 0.51}, "frequency_below_which_heat_is_carried_cm-1": {"50%": 57, "90%": 165}, "percent_of_heat_by_frequency_cm-1": {"0 to 50": 45, "50 to 100": 37, "100 to 150": 7, "150 to 200": 4, "200 to 250": 2, "250 to 300": 1, "over 300": 4}, "percent_of_heat_by_branch": {"1": 16, "2": 13, "3": 18, "4": 8, "5": 3, "6": 14, "7 to 192": 28}, "modes_that_carry_the_most_heat": [{"branch": 3, "at": "q = (0, 0, 1/3)", "equivalent_wavevectors": 2, "frequency_cm-1": 29, "speed_km_per_s": 6.5, "lifetime_ps": 54, "percent_of_heat": 8.8}, {"branch": 3, "at": "q = (1/5, 0, 1/3)", "equivalent_wavevectors": 8, "frequency_cm-1": 40, "speed_km_per_s": 3.1, "lifetime_ps": 16, "percent_of_heat": 6.2}, {"branch": 2, "at": "q = (1/5, 0, 0)", "equivalent_wavevectors": 4, "frequency_cm-1": 35, "speed_km_per_s": 3.8, "lifetime_ps": 14, "percent_of_heat": 5.2}, {"branch": 6, "at": "q = (1/5, 0, 1/3)", "equivalent_wavevectors": 8, "frequency_cm-1": 68, "speed_km_per_s": 4.9, "lifetime_ps": 5.0, "percent_of_heat": 5.0}, {"branch": 4, "at": "q = (1/5, 0, 1/3)", "equivalent_wavevectors": 8, "frequency_cm-1": 49, "speed_km_per_s": 3.1, "lifetime_ps": 18, "percent_of_heat": 3.9}, {"branch": 6, "at": "q = (1/5, 0, 0)", "equivalent_wavevectors": 4, "frequency_cm-1": 64, "speed_km_per_s": 5.2, "lifetime_ps": 5.8, "percent_of_heat": 3.8}, {"branch": 1, "at": "q = (1/5, 0, 1/3)", "equivalent_wavevectors": 8, "frequency_cm-1": 31, "speed_km_per_s": 2.9, "lifetime_ps": 10, "percent_of_heat": 3.5}, {"branch": 6, "at": "q = (0, 0, 1/3)", "equivalent_wavevectors": 2, "frequency_cm-1": 57, "speed_km_per_s": 6.5, "lifetime_ps": 14, "percent_of_heat": 3.4}], "heat_capacity_weighted_anharmonic_linewidth_percent_of_frequency": 1.5, "cubic_forces_at_classical_thermal_displacements_percent_of_harmonic": 17, "four_phonon_percent_of_heat_carrying_phonons_scattering": 6, "tunnelling_percent_of_conductivity": 20}, "structure": {"cell": {"a": 7.185, "c": 26.24}, "sites": [["Ca", "8b", 0.1229, 0.1544, 0.0689], ["Ca", "8b", 0.1286, 0.3444, 0.6858], ["Si", "8b", 0.1148, 0.627, 0.7943], ["Si", "8b", 0.1157, 0.124, 0.8], ["P", "4a", 0.3653, 0.3653, 0], ["P", "4a", 0.8831, 0.8831, 0], ["P", "8b", 0.0668, 0.8688, 0.8482], ["P", "8b", 0.072, 0.3821, 0.8474], ["P", "8b", 0.1132, 0.6324, 0.4917]], "relaxed_in": "r²SCAN", "starting_structure": "a calculated one from the Materials Project"}, "ground_state": {"method": "r²SCAN", "program": "dft", "energy_above_hull_meV_per_atom": 14, "magnetic_order": "none"}, "notes_on_the_results": {"notes": ["The conductivity would be 5% higher without four-phonon scattering, and unchanged in the relaxation-time approximation.", "Our own correction for the longest sound waves, which phono3py's mesh samples poorly, gives 7% of the conductivity.", "The grains' walls are taken to scatter every phonon. The conductivity in grains includes 0.39 W/(m K) of tunnelling, which was calculated again with the walls' scattering added to the modes' widths. The values by axis within one grain include tunnelling.", "Tunnelling isn't calculated again for the mean values without four-phonon scattering and with one isotope of each element, but is held at 0.39 W/(m K).", "By the fitted force constants, the lowest optical mode at Γ is 40 cm⁻¹, moving the atoms mostly perpendicular to c, with 44% of its kinetic energy on P (13% on P5 and 10% on P3), 34% on Ca (17% on Ca2 and 17% on Ca1) and 22% on Si (11% on Si2 and 11% on Si1); and the lowest mode of the waves that double the cell, at Z, is 23 cm⁻¹, moving the atoms mostly perpendicular to c, with 47% of its kinetic energy on P (12% on P5 and 12% on P3), 31% on Ca (16% on Ca1 and 16% on Ca2) and 22% on Si (11% on Si2 and 11% on Si1). Under 40 cm⁻¹ the fit can be off by tens of cm⁻¹, and can hide a weak instability. A mode can be low because its atoms are heavy, so these shares needn't show which atom is held most loosely.", "A separate calculation of its harmonic spectrum, by frozen waves, found no imaginary mode at its own wavevectors.", "The remaining notes are on the crystal's structure and ground state.", "An estimate puts this formula's other structure higher. It rests on a stored DFT result in the DFT code's r²SCAN+rVV10, shifted by a fit to the scale of the DFT code's r²SCAN. Only the shift depends on a structure that a learned potential relaxed."]}, "run_times": {"this_property": ["Drawing of randomly displaced supercells: 7 s on 4 vCPUs (AMD EPYC).", "r²SCAN single point, 40 runs: from 16 s (192 atoms, 2 k-points) to 6.6 min (320 atoms, 3 k-points) on 16 vCPUs, summing to 68 min.", "r²SCAN DFPT permittivity and Born charges with their ground state (64 atoms, 18 k-points, further k-points of its own for the field's response): 11 s on one H100 GPU.", "phono3py and FourPhonon, phonon Boltzmann transport with three-phonon scattering and randomly sampled four-phonon processes, after a fit of force constants to given forces (64 atoms, 75 three-phonon q-points): 21 min on 16 vCPUs (Intel Xeon).", "Together these used 24 vCPU-hours and 11 s of an H100."]}}